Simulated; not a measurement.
{"formula": "La2PdCu3Al4", "space_group": "P-4m2", "property": "plasma frequency and Fermi velocity", "method": {"name": "r²SCAN", "program": "The DFT code and BoltzTraP2 26.3.1", "known_error": "In our tests on 28 metals, its plasma frequencies missed the measured ones by 13% in the median and were mostly too high, most of all in the magnets Fe and FeSn, at 1.7 and 2.6 times the measured."}, "notes": ["BoltzTraP2 interpolated the bands from 4720 irreducible k-points. The sums over the Fermi surface are at 300 K, without spin–orbit coupling. The plasma frequency is Drude's, unscreened. All electrons are taken to have one mean free path λ, which isn't calculated. Correlations that make electrons heavier are left out."], "structure": {"cell": {"a": 4.303, "c": 10.227}, "sites": [["La", "2g", 0, 0.5, 0.25], ["Pd", "1a", 0, 0, 0], ["Cu", "1b", 0.5, 0.5, 0], ["Cu", "2g", 0, 0.5, 0.6292], ["Al", "1c", 0.5, 0.5, 0.5], ["Al", "1d", 0, 0, 0.5], ["Al", "2g", 0, 0.5, 0.875]], "relaxed_in": "r²SCAN", "starting_structure": "a calculated one from the Alexandria database"}, "values": {"plasma_frequency_eV": 4.35, "rms_fermi_velocity_1e5_m_per_s": 4.37, "resistivity_times_mean_free_path_1e-16_ohm_m2": 12.3, "lowest_plasma_frequency_eV": 3.49, "highest_plasma_frequency_eV": 4.73, "resistivity_times_mean_free_path_along_best_axis_1e-16_ohm_m2": 10.4, "resistivity_times_mean_free_path_along_worst_axis_1e-16_ohm_m2": 19.6}, "ground_state": {"method": "r²SCAN", "program": "dft", "energy_above_hull_meV_per_atom": 46, "magnetic_order": "none"}, "notes_on_the_results": {"notes": ["The plasma frequency is 4.73 eV in the ab plane and 3.49 along c, with a root mean square of 4.35. On their own k-mesh, these sums have 0.72 states per eV and atom at the Fermi level.", "The resistivity times λ is 10.4 × 10⁻¹⁶ Ω m² in the ab plane and 19.6 along c, with a harmonic mean of 12.3."]}, "run_times": {"this_property": ["r²SCAN single point with band energies (10 atoms, 256 k-points, bands at 50 k-points): 25 s on 4 vCPUs (AMD EPYC).", "r²SCAN single point with band energies, 14 runs (10 atoms, 256 k-points): from 12 s (bands at 126 k-points) to 45 s (bands at 1,180 k-points) on 16 vCPUs (AMD EPYC), summing to 6.5 min.", "BoltzTraP2, band interpolation and Boltzmann transport, 5 runs (10 atoms, 8 bands): from 3 s (50 irreducible k-points) to 32 s (1,768 irreducible k-points) on 4 vCPUs (AMD EPYC), summing to 55 s.", "BoltzTraP2, band interpolation and Boltzmann transport (10 atoms, 8 bands, 4,720 irreducible k-points): 4.1 min on 32 vCPUs (AMD EPYC).", "Together these used 4.0 vCPU-hours."]}}